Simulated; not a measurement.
{"formula": "NaP15", "space_group": "P-1", "property": "one free layer's structure and bands, and the energy to peel it off the crystal", "method": {"name": "r²SCAN+rVV10, with HSE06 for the gap that is marked so", "program": "dft", "known_error": "In our tests its exfoliation energies lay within the wide scatter of measurements for three crystals and 35% under the one measurement for a fourth, the gaps of 11 monolayers were on average a fifth narrower than tunnelling spectra give on a substrate (which itself narrows them), and the ionisation energies of three dichalcogenides were within 0.15 eV of the usual values on a substrate, so that with the narrow gaps their affinities came out 0.4 to 0.6 eV too large, while wide-gap BN's ionisation energy was 1.5 eV too small. Those tests were all without HSE06."}, "notes": ["Here k is in the reciprocal vectors of the layer's cell.", "The layer's values leave out spin–orbit coupling.", "The layer was relaxed with about 14 Å of vacuum between its images, keeping its symmetry, and wasn't tested for distortions or unstable vibrations. Its cell is converged to about 0.3% by its stress, with any steps made between relaxations in fixed cells.", "The space group and the ground state are the bulk crystal's, as are the sizes of the errors in the later notes, though their warnings about the method hold for the layer too.", "The remaining notes are on the crystal's structure and ground state.", "The gap in r²SCAN+rVV10 is typically 20 to 30% too narrow, by our tests."], "caution": "Some of these results are doubtful; see the notes after them.", "structure": {"free_layer": {"layer_group_in_its_standard_setting": "p-1", "cell": {"a": 6.838, "b": 9.002, "gamma": 105.94}, "columns": ["element", "x", "y", "height_Å"], "atoms": [["Na", 0.7117, 0.7122, -0.011], ["Na", 0.2883, 0.2878, 0.011], ["P", 0.3347, 0.8603, -4.926], ["P", 0.9626, 0.534, -4.613], ["P", 0.6493, 0.2109, -4.593], ["P", 0.0175, 0.7817, -4.241], ["P", 0.3297, 0.0907, -4.239], ["P", 0.6457, 0.4437, -3.891], ["P", 0.5139, 0.7776, -3.257], ["P", 0.1409, 0.4525, -3.013], ["P", 0.8215, 0.1275, -2.965], ["P", 0.0665, 0.8109, -2.043], ["P", 0.3011, 0.047, -2.037], ["P", 0.276, 0.6602, -1.843], ["P", 0.5823, 0.9686, -1.813], ["P", 0.6581, 0.4342, -1.726], ["P", 0.9033, 0.3286, -1.59], ["P", 0.0967, 0.6714, 1.59], ["P", 0.3419, 0.5658, 1.726], ["P", 0.4177, 0.0314, 1.813], ["P", 0.724, 0.3398, 1.843], ["P", 0.6989, 0.953, 2.037], ["P", 0.9335, 0.189, 2.043], ["P", 0.1785, 0.8726, 2.965], ["P", 0.8591, 0.5475, 3.013], ["P", 0.4861, 0.2224, 3.257], ["P", 0.3543, 0.5563, 3.891], ["P", 0.6703, 0.9093, 4.239], ["P", 0.9825, 0.2183, 4.241], ["P", 0.3507, 0.7891, 4.593], ["P", 0.0374, 0.466, 4.613], ["P", 0.6653, 0.1397, 4.926]], "relaxed_in": "r²SCAN+rVV10"}, "bulk_crystal": {"cell": {"a": 6.965, "b": 9.101, "c": 11.546, "alpha": 92.58, "beta": 100.03, "gamma": 106.96}, "sites": [["Na", "2i", 0.2109, 0.2113, 0.4985], ["P", "2i", 0.0122, 0.3392, 0.9037], ["P", "2i", 0.0221, 0.4446, 0.3361], ["P", "2i", 0.0193, 0.9013, 0.1614], ["P", "2i", 0.1073, 0.9133, 0.3515], ["P", "2i", 0.1054, 0.758, 0.7959], ["P", "2i", 0.2147, 0.5945, 0.2312], ["P", "2i", 0.2582, 0.4796, 0.6703], ["P", "2i", 0.2859, 0.8635, 0.6662], ["P", "2i", 0.3074, 0.9883, 0.0942], ["P", "2i", 0.3119, 0.4533, 0.8631], ["P", "2i", 0.3382, 0.6885, 0.9326], ["P", "2i", 0.3487, 0.8082, 0.3556], ["P", "2i", 0.3765, 0.2377, 0.1354], ["P", "2i", 0.4656, 0.0804, 0.7726], ["P", "2i", 0.4937, 0.7152, 0.6716]], "relaxed_in": "r²SCAN+rVV10", "starting_structure": "a calculated one from the Materials Project"}}, "values": {"exfoliation_energy_meV_per_Å2": 22.0, "exfoliation_energy_meV_per_atom": 42, "layer_band_gap_eV": 1.62, "layer_gap_is_direct": false, "layer_least_direct_gap_eV": 1.74, "layer_valence_top_at": "a point near k = (0.03, −0.04)", "layer_conduction_bottom_at": "a point near k = (0.37, −0.33)", "layer_band_gap_hse06_eV": 2.14, "layer_ionisation_energy_eV": 5.65, "layer_electron_affinity_eV": 4.03, "layer_magnetic_order": "none", "layer_thickness_between_outermost_nuclei_Å": 9.85, "layer_strain_when_freed_percent": {"least": -2.2, "greatest": -0.2}, "layer_spacing_in_the_crystal_Å": 11.31, "shortest_contact_between_layers_Å": 3.3}, "ground_state": {"method": "r²SCAN+rVV10", "program": "dft", "energy_above_hull_meV_per_atom": 0, "magnetic_order": "none"}, "notes_on_the_results": {"notes": ["Where the edges lie is less sure than the gap, since other valleys may come close.", "In HSE06, by the DFT code, at the same positions and without spin–orbit coupling, the layer's gap is 2.14 eV, indirect by 0.13 eV. The crystal's gap in HSE06 is 2.04 eV.", "The shortest contact between the crystal's layers is P–P, which may be partly a chemical bond, unlike those in the van der Waals crystals of our tests."]}, "run_times": {"this_property": ["r²SCAN+rVV10 single point, 15 runs (32 atoms): from 11 s to 20 s (both of those: 36 k-points) on 16 vCPUs, summing to 3.4 min.", "r²SCAN+rVV10 relaxation in a fixed cell, 6 runs (32 atoms, 12 k-points, cell with vacuum): from 16 s (7 steps) to 25 s (8 steps) on 16 vCPUs (AMD EPYC), summing to 2.1 min.", "r²SCAN+rVV10 single point with band energies, 3 runs (32 atoms, 12 k-points, cell with vacuum): from 21 s (bands at 15 k-points) to 62 s (bands at 72 k-points) on 16 vCPUs (AMD EPYC), summing to 2.0 min.", "HSE06 single point with band energies, 2 runs (32 atoms, bands at 4 k-points): 46 s (18 k-points) and 50 s (6 k-points, cell with vacuum) on 32 vCPUs (AMD EPYC).", "Together these used 2.9 vCPU-hours."]}}